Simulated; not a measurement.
{"formula": "CdZn4Se5", "space_group": "R3m", "property": "point defect", "of": {"defect": "N on Se's site", "site": ["Se", "3a", 0, 0, 0.6445]}, "method": {"name": "HSE06 supercell at one k-point, with the atoms held where r²SCAN left them after a search in PBEsol, and corrected for its size", "program": "VASP 6.6.1, with our DFT code for the band gap and the permittivities, and pydefect 0.10.1 for the correction", "known_error": "Only two deep acceptors' levels were checked, which were 0.06 and 0.13 eV deeper than measured; it binds localised holes less deeply than our study in r²SCAN, by up to 2 eV in the widest gaps."}, "notes": ["Charges from +1 to −1 were calculated, in a supercell of 70 atoms whose images lie 10.7 Å apart. There, at one mean-value k-point, away from Γ, VASP relaxed eleven defect structures with PBEsol, and then, with r²SCAN, the best at each charge that the defect held. A relaxation stops, often at its first step in the second functional, once it is predicted to gain under 4 meV more in the first or 8 meV in the second, and that gain is counted. One that runs out of steps may have up to 50 meV left. The size correction (after Kumagai and Oba) uses a static permittivity of 9.6 to 9.8 by axis. Of three sites it is on the one that is lowest at a charge of −1, by 0.00 and 0.02 eV in PBEsol. Its other charges were started only there, and on another site its levels may differ. Of the five sites that Se has, only three were calculated.", "Only the nearest neighbours are listed, so longer bonds may be left out.", "The remaining notes are on the crystal's structure and ground state.", "The gap in r²SCAN is typically 20 to 30% too narrow, by our tests."], "caution": "The crystal's structure or ground state is in some doubt; see the notes after the results.", "values": {"host_band_gap_eV": 1.91, "stable_charges": [0, -1], "further_charges_may_be_stable": true, "transition_levels": [{"charges": "0/-1", "above_valence_band_eV": 0.31, "below_conduction_band_eV": 1.6}]}, "structure": {"cell": {"a": 4.061, "c": 50.14}, "sites": [["Cd", "3a", 0, 0, 0], ["Zn", "3a", 0, 0, 0.1979], ["Zn", "3a", 0, 0, 0.4018], ["Zn", "3a", 0, 0, 0.5958], ["Zn", "3a", 0, 0, 0.7998], ["Se", "3a", 0, 0, 0.0526], ["Se", "3a", 0, 0, 0.2468], ["Se", "3a", 0, 0, 0.4507], ["Se", "3a", 0, 0, 0.6445], ["Se", "3a", 0, 0, 0.8487]], "relaxed_in": "r²SCAN", "starting_structure": "a calculated one from the Alexandria database"}, "ground_state": {"method": "r²SCAN", "program": "our DFT code", "energy_above_hull_meV_per_atom": 17, "magnetic_order": "none"}, "notes_on_the_results": {"notes": ["VASP then ran HSE06 on three of the defect's structures and on the perfect cell, with the atoms held. Those are the states that were stable in r²SCAN or might become so, and the hybrid hasn't tested any other charge. The valence-band top is the perfect cell's highest level, moved by r²SCAN's step from its k-point to the true top, and the gap of 1.9 eV is HSE06's by our DFT code.", "As the Fermi level rises through the gap, the defect's charge goes from 0 to −1. (0/−1) lies 0.31 eV above the valence-band top and 1.60 eV below the conduction-band bottom. No positive state was found to be stable in the gap (but no starting structure put a second hole into the first one's distortion).", "Counting from the valence-band top, the study from r²SCAN's energies, in the same gap, has (0/−1) at 0.49 eV. That study's energy at a charge of 0 isn't plain r²SCAN's, whose self-interaction tends to spread a carrier. The trapped hole's energy is taken from its orbital, as calculated in the same structure without that carrier.", "At a charge of −1, it has 1 Zn at 1.92 Å and 3 Cd at 2.16 Å, where Se had 1 Zn at 2.44 Å and 3 Cd at 2.59 Å. At a charge of 0, with one unpaired electron and 44% of the atoms' spin on one N, it has 1 Zn at 1.95 Å and 3 Cd at 2.19 Å, where Se had 1 Zn at 2.44 Å and 3 Cd at 2.59 Å.", "With self-interaction taken out, the study in r²SCAN traps a hole 0.49 eV from the valence-band top, at a charge of 0. Methods can differ by half an eV or more on such a carrier, even on one structure.", "The remaining notes are on the crystal's structure and ground state.", "Another structure of this formula, one from the Materials Project in space group I-4m2, lies 8 meV per atom below the crystal."]}, "run_times": {"this_property": ["Our DFT code, r²SCAN single point (10 atoms, 49 k-points): 9 s on 4 vCPUs (AMD EPYC).", "Our DFT code, HSE06 single point (10 atoms, 100 k-points): 84 s on 16 vCPUs (AMD EPYC).", "Our DFT code, r²SCAN single point with band energies (10 atoms, 100 k-points, bands at 4 k-points): 11 s on 4 vCPUs (AMD EPYC).", "Our DFT code, r²SCAN DFPT Γ-point phonons, permittivity and Born charges with their ground state (10 atoms, 121 k-points, further k-points of its own for the field's response): 79 s on 16 vCPUs (AMD EPYC).", "pydefect, finite-size charge corrections, 19 runs: 2 to 4 s each on 4 vCPUs (AMD EPYC), summing to 49 s.", "Its runs, timed or not, include those on the perfect crystal, and the semilocal search for the defect's structures."]}}